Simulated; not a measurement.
{"molecule": "P(OMe)3", "what": "How trimethoxyphosphine ionises, takes up an electron and breaks into ions, in the gas", "formula": "C3H9O3P", "ligands": {"OMe": "methoxo"}, "about": "Each species is calculated as one molecule in vacuum, in its lowest form found. Molecules are chosen to fill series, and some have never been made.", "series": ["The ions of M(OMe)3, in the gas", "The ions of PX3, in the gas", "The ions of PH₃₋ₙ(OMe)ₙ, in the gas", "The ions of P(OMe)ₙ, in the gas", "Ions by the loss of OMe from M(OMe)3, in the gas", "Ions by the loss of X from PX3, in the gas", "Ions by the loss of OMe from P(OMe)ₙ, in the gas"], "method": {"program": "PySCF 2.15.1, with density fitting. Our own code converges most of its orbitals, by direct minimisation, moves the atoms, and does some of its sums in a faster order.", "structures": "Relaxed in ωB97X-D3(BJ) and def2-TZVP (def2-SVP on C and H past 12 atoms), with core potentials beyond Kr, and with diffuse s and p functions for an anion. Differences of its forces gave the harmonic vibrations. Hirshfeld's charges and spins rest on spherical, spin-restricted Hartree–Fock atoms in their ground configurations, with fractional fillings.", "search": "A neutral's shapes, conformers and spins were searched with the learned potential OrbMol-v2, and then with DFT. Each ion was relaxed in its likely spins, first in def2-SVP, from the neutral's structure, from forms that the potential proposed and, with up to 8 atoms, from stretched and bent ones. It's the lowest form that any start reached, even if its bonds changed. Other isomers weren't searched for, and may lie lower.", "energies": "Differences of single points on those structures, with all electrons and scalar relativity (X2C), in x2c-TZVPPall with diffuse s, p and d functions (on H, x2c-TZVPall with a diffuse s). Each electronic state is the lowest found in ωB97X-D3(BJ), and the other methods start from it. Open shells are unrestricted, and so is a singlet where that was found to lower it. The main method is ωB97M-V, whose VV10 term is added after convergence, and B2GP-PLYP is a double hybrid. Each species has the spin that is lowest in ωB97M-V, unless all three other functionals put another lower. PBE0, and r²SCAN more so, tend to spread a hole or an extra electron too widely, which makes such ions too stable. An anion counts only if it holds its electron, in ωB97M-V and at its own structure, since the energy of one that doesn't depends on the basis.", "CCSD(T)": "On BHandHLYP's determinant of the same state, in x2c-QZVPPall with diffuse s to f functions (on H, x2c-TZVPPall with diffuse s and p). The empty orbitals are cut to the natural ones with fillings over about 10⁻⁴, and MP2 adds the rest. The valence is correlated, with the outer core of groups 1 to 12 and the filled d shell of groups 13 and 14. It isn't extrapolated to a complete basis.", "shared_terms": "Every method's value includes the same spin–orbit shift, from two-component X2C with Boettger's screening, in a split-valence basis, with 30% exact and 70% non-collinear Slater exchange, whose spin part is scaled where a transition metal's spin would otherwise change. In tests that scaling itself lowered a state by up to 0.14 eV (2% of an ionisation energy), and which states had it isn't recorded. The shift can also miss much of a degenerate level's lowering, which matters most in small radicals of heavy metals. Adiabatic values and thresholds are for 0 K, with the same unscaled zero-point energies. Vertical ones have none. An affinity is positive where the anion lies below the neutral.", "neutrals_whose_search_was_refined_in_PBE0-D3(BJ)_in_dft": ["P(OMe)3", "P(OMe)2", "OCH3"]}, "checks_against_measurements": ["On 58 measured vertical ionisation energies of main-group molecules (all closed-shell, and mostly halides, hydrides and organics), ωB97M-V is off by a mean of 0.14 eV (1.3%), which passes the limit of 3% that was set beforehand, as do its trends. It had no case like this one, so this counts as unchecked.", "On 34 measured adiabatic ionisation energies of main-group molecules (mostly small hydrides, halides and alkyls, and none of Ga, In, Sn or Zn), ωB97M-V is off by a mean of 0.16 eV (1.6%), which passes the limit of 3% that was set beforehand, as do its trends. It had no case like this one, so this counts as unchecked.", "On 16 measured thresholds of dissociative ionisation (of halomethanes, three hydrides and three carbonyls), ωB97M-V is off by a mean of 0.25 eV (2.1%), which passes the limit of 3% that was set beforehand, as do its trends. It had no case like this one, so this counts as unchecked.", "Vertical affinities and the other thresholds have no check of their own."], "check_of_the_search": "120 of these molecules, of up to 25 atoms, were drawn at random and calculated again from other starts, with twice the search. Of 63 main-group ones, 59 kept their ionisation energies and adiabatic affinity within 0.05 eV (about 0.5% of an ionisation energy), and in 1 a value changed by over 0.2 eV or only one search found the ion. Of 57 with a transition metal, 54 kept their ionisation energies and adiabatic affinity within 0.05 eV (about 0.5% of an ionisation energy), and in none a value changed by over 0.2 eV or only one search found the ion.", "check_in_a_second_code": "Psi4 1.11 repeated ωB97M-V's single points for 56 small molecules drawn at random, from its own first guess and with no search for the electronic state. Of 99 adiabatic ionisation energies and affinities, 88 agree within 0.02 eV (about 0.2% of an ionisation energy, or 1% of an affinity), and 9 differ by over 0.1 eV. In 8 of those Psi4's total energies are the higher, as they would be if it stopped in a higher state. The median difference is 0.3 meV. ", "ionisation": {"vertical_ionisation_energy": {"eV": {"ωB97M-V": 9.2, "PBE0-D3(BJ)": 8.98, "r²SCAN-D4": 8.81, "B2GP-PLYP-D3(BJ)": 9.11, "CCSD(T)": 9.25}, "agreement": "They agree on its sign, and span 0.44 eV (5% of ωB97M-V's).", "of_which_eV": {"spin–orbit": 0.0}}, "adiabatic_ionisation_energy": {"eV": {"ωB97M-V": 8.16, "PBE0-D3(BJ)": 7.94, "r²SCAN-D4": 7.82, "B2GP-PLYP-D3(BJ)": 7.98, "CCSD(T)": 8.13}, "agreement": "They agree on its sign, and span 0.34 eV (4% of ωB97M-V's).", "of_which_eV": {"zero-point": 0.01, "spin–orbit": 0.0}}, "the_ion's_relaxation_from_the_neutral's_structure_in_ωB97M-V_eV": -1.04, "the_orbital_that_is_emptied_in_ωB97M-V": {"percent_on": {"O 2p": 40, "P 3p": 30, "P 3s": 19, "C 2p": 5}, "rms_radius_Å": 1.7, "without_that_electron_it_is_a": "doublet"}}, "attachment": {"notes": ["At the neutral's structure, P(OMe)3⁻ isn't bound in these calculations, so no vertical affinity is given.", "No form of P(OMe)3⁻ was found that holds its electron and lies less than 1 eV above P(OMe)3, in ωB97X-D3(BJ) and without zero-point energy."]}, "breaking": {"a_threshold_is": "The least energy that an electron has to bring, for two parts at rest in their lowest forms. An ion can appear later than that, since no barrier or rate of breaking is calculated, and attachment happens only at the molecule's resonances, which aren't calculated either. A negative threshold means that the step gives out energy. To break a bond into neutrals or an ion pair, an electron usually has to excite the molecule first, which can take several eV more than the energy given. Only the breaks that are listed were calculated, and another, such as one within a ligand or the loss of H2 or HX, may need less.", "breaks": [{"parts": [{"species": "P(OMe)2", "name": "dimethoxophosphorus", "spins": {"P(OMe)2": "doublet", "P(OMe)2⁺": "singlet", "P(OMe)2⁻": "singlet"}, "in_ωB97M-V_eV": {"adiabatic ionisation energy": 6.36, "adiabatic electron affinity": 0.58}}, {"species": "OCH3", "name": "methoxy radical", "spins": {"OCH3": "doublet", "OCH3⁺": "singlet", "OCH3⁻": "singlet"}, "in_ωB97M-V_eV": {"adiabatic ionisation energy, to OCH3⁺ (rearranged)": 7.17, "adiabatic electron affinity": 1.46}, "notes": ["OCH3⁺ has 1 stretched or broken C–H bond (1.89 Å) and 1 new O–H contact at a bonding distance (0.98 Å).", "In the search's def2-SVP, the lowest form with the neutral's bonds is a triplet 3.5 eV higher, which may not be a minimum."]}], "thresholds": [{"bond dissociation energy at 0 K": "P(OMe)3 → P(OMe)2 + OCH3", "eV": {"ωB97M-V": 3.94, "PBE0-D3(BJ)": 3.71, "r²SCAN-D4": 3.66, "B2GP-PLYP-D3(BJ)": 3.9, "CCSD(T)": 4.03}, "agreement": "They agree on its sign, and span 0.37 eV (9% of ωB97M-V's).", "of_which_eV": {"zero-point": -0.2, "spin–orbit": 0.0}}, {"dissociative ionisation": "e⁻ + P(OMe)3 → P(OMe)2⁺ + OCH3 + 2 e⁻", "eV": {"ωB97M-V": 10.3, "PBE0-D3(BJ)": 10.28, "r²SCAN-D4": 10.21, "B2GP-PLYP-D3(BJ)": 10.3, "CCSD(T)": 10.45}, "agreement": "They agree on its sign, and span 0.24 eV (2% of ωB97M-V's).", "of_which_eV": {"zero-point": -0.17, "spin–orbit": 0.0}, "dissociation_energy_of_P(OMe)3⁺_into_these_in_ωB97M-V_eV": 2.14}, {"dissociative ionisation": "e⁻ + P(OMe)3 → P(OMe)2 + OCH3⁺ (rearranged) + 2 e⁻", "eV": {"ωB97M-V": 11.12, "PBE0-D3(BJ)": 11.07, "r²SCAN-D4": 11.1, "B2GP-PLYP-D3(BJ)": 11.07, "CCSD(T)": 11.17}, "agreement": "They agree on its sign, and span 0.10 eV (1% of ωB97M-V's).", "of_which_eV": {"zero-point": -0.09, "spin–orbit": 0.0}, "dissociation_energy_of_P(OMe)3⁺_into_these_in_ωB97M-V_eV": 2.96}, {"dissociative attachment": "e⁻ + P(OMe)3 → P(OMe)2⁻ + OCH3", "eV": {"ωB97M-V": 3.36, "PBE0-D3(BJ)": 3.22, "r²SCAN-D4": 3.19, "B2GP-PLYP-D3(BJ)": 3.42, "CCSD(T)": 3.42}, "agreement": "They agree on its sign, and span 0.23 eV (7% of ωB97M-V's).", "of_which_eV": {"zero-point": -0.25, "spin–orbit": 0.0}}, {"dissociative attachment": "e⁻ + P(OMe)3 → P(OMe)2 + OCH3⁻", "eV": {"ωB97M-V": 2.48, "PBE0-D3(BJ)": 2.33, "r²SCAN-D4": 2.27, "B2GP-PLYP-D3(BJ)": 2.4, "CCSD(T)": 2.48}, "agreement": "They agree on its sign, and span 0.21 eV (8% of ωB97M-V's).", "of_which_eV": {"zero-point": -0.23, "spin–orbit": 0.0}}, {"ion pair": "e⁻ + P(OMe)3 → P(OMe)2⁺ + OCH3⁻ + e⁻", "eV": {"ωB97M-V": 8.84, "PBE0-D3(BJ)": 8.91, "r²SCAN-D4": 8.82, "B2GP-PLYP-D3(BJ)": 8.8, "CCSD(T)": 8.91}, "agreement": "They agree on its sign, and span 0.11 eV (1% of ωB97M-V's).", "of_which_eV": {"zero-point": -0.19, "spin–orbit": 0.0}}]}], "notes": ["In ωB97M-V the lowest dissociative ionisation here is e⁻ + P(OMe)3 → P(OMe)2⁺ + OCH3 + 2 e⁻, at 10.30 eV. It's the lowest in the other methods too.", "In ωB97M-V the lowest dissociative attachment here is e⁻ + P(OMe)3 → P(OMe)2 + OCH3⁻, at 2.48 eV. It's the lowest in the other methods too."]}, "structures": [{"species": "P(OMe)3", "spin": "singlet", "in_ωB97X-D3(BJ)": {"parts": [{"part": "P", "count": 1, "Hirshfeld_charge_e": 0.28}, {"part": "OMe", "count": 1, "distances_Å": {"P–O": 1.629}, "Hirshfeld_charge_e": -0.09}, {"part": "OMe", "count": 1, "distances_Å": {"P–O": 1.61}, "Hirshfeld_charge_e": -0.09}, {"part": "OMe", "count": 1, "distances_Å": {"P–O": 1.644}, "Hirshfeld_charge_e": -0.1}], "angles_degrees": {"O–P–O": [96, 99, 103]}, "zero_point_energy_eV": 3.53, "atoms_Å": "P 0.000 0.000 0.000; C -2.170 0.869 1.144; O -1.563 0.451 -0.074; H -3.260 0.826 1.006; H -1.872 1.901 1.392; H -1.890 0.205 1.981; C -0.225 0.558 -2.590; O 0.230 -0.326 -1.560; H -0.030 1.607 -2.320; H -1.303 0.422 -2.757; H 0.327 0.302 -3.505; C 2.011 1.607 0.438; O 0.618 1.515 0.162; H 2.347 0.785 1.094; H 2.194 2.566 0.944; H 2.598 1.575 -0.495"}}, {"species": "P(OMe)3⁺", "spin": "doublet", "⟨S²⟩_in_ωB97M-V": 0.75, "starts_relaxed": {"by the learned potential": 28, "by DFT": 2}, "in_ωB97X-D3(BJ)": {"parts": [{"part": "P", "count": 1, "Hirshfeld_charge_e": 0.59, "Hirshfeld_spin": 0.59}, {"part": "OMe", "count": 3, "distances_Å": {"P–O": 1.549}, "Hirshfeld_charge_e": 0.14, "Hirshfeld_spin": 0.14}], "angles_degrees": {"O–P–O": [109]}, "zero_point_energy_eV": 3.54, "atoms_Å": "P 0.000 0.000 0.000; C -2.191 0.196 1.526; O -1.510 0.256 0.231; H -3.222 0.504 1.321; H -1.706 0.894 2.221; H -2.164 -0.834 1.904; C -0.337 -0.128 -2.652; O 0.357 0.367 -1.461; H 0.134 0.391 -3.494; H -1.402 0.129 -2.581; H -0.189 -1.212 -2.736; C 2.272 1.074 0.923; O 0.819 0.896 0.962; H 2.761 0.121 1.163; H 2.489 1.823 1.692; H 2.564 1.438 -0.071"}}], "run_times": ["ωB97X-D3(BJ) relaxations of a neutral species, with its vibrations, and its single points in four functionals and with spin–orbit coupling, and its ions at that structure, its Hartree–Fock orbitals and its dipole in small fields, in PySCF (16 atoms): 575 s on 8 vCPUs (AMD EPYC).", "CCSD(T) in a quadruple-zeta basis, in PySCF, 3 runs (16 atoms): 369 to 4,006 s each on 16 vCPUs (AMD EPYC).", "search over the ions' shapes, conformers and spins, with the learned potential OrbMol-v2, 3 runs (5 to 16 atoms): 34 to 83 s each on 4 vCPUs (AMD EPYC).", "ωB97X-D3(BJ) relaxations of a cation, with its vibrations, and its single points in four functionals and with spin–orbit coupling, in PySCF (16 atoms): 656 s on 8 vCPUs (AMD EPYC).", "ωB97X-D3(BJ) relaxations of an anion, in PySCF (16 atoms): 617 s on 8 vCPUs (AMD EPYC).", "ωB97X-D3(BJ) relaxations of a neutral species, with its vibrations, and its single points in four functionals and with spin–orbit coupling, and its ions at that structure, its Hartree–Fock orbitals and its dipole in small fields, in PySCF, 2 runs (5 to 11 atoms): 64 to 708 s each on 4 vCPUs (AMD EPYC, Intel Xeon).", "CCSD(T) in a quadruple-zeta basis, in PySCF, 6 runs (11 atoms): 95 to 907 s each on 8 vCPUs (AMD EPYC).", "ωB97X-D3(BJ) relaxations of a cation, with its vibrations, and its single points in four functionals and with spin–orbit coupling, in PySCF, 2 runs (5 to 11 atoms): 71 to 485 s each on 4 vCPUs (AMD EPYC).", "ωB97X-D3(BJ) relaxations of an anion, with its vibrations, and its single points in four functionals and with spin–orbit coupling, in PySCF, 2 runs (5 to 11 atoms): 70 to 655 s each on 4 vCPUs (AMD EPYC).", "CCSD(T) in a quadruple-zeta basis, in PySCF, 3 runs (5 atoms): 11 to 30 s each on 4 vCPUs (AMD EPYC)."]}